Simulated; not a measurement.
{"formula": "OsSi4As4", "space_group": "P1", "property": "orbital make-up of the electronic states", "method": {"name": "r²SCAN, with Löwdin's projections of the states", "program": "our DFT code", "known_error": "In our tests on 61 crystals, our DFT code and VASP agreed within 0.05 eV on a centre and 1 point on a share nine times in ten, but another choice of orbitals often changes a share by 10 to 60% of itself, and typically moves a centre by 0.1 eV, or by 0.3 for an early metal's d and 0.7 for a metal's p."}, "notes": ["Our DFT code projects the states on free atoms' orbitals, made orthogonal by Löwdin's method, and our own script averages over energy, so counts and shares are approximate.", "A shell's centre is the mean energy of the middle 80% of its filled states, over all its element's atoms, and its marks are the means around their 10% and 90% points. Its count includes its share of the bonds, so a formally empty shell has one too.", "Energies are from the valence-band top, and states are counted down to −12 eV, or −17 for Si 3p, As 4s and As 4p. A shell may have gaps between its marks, so its centre is a mean and needn't be a level. Weight in a distant band can pull a mark far out, and the centre too.", "The shares of the highest filled and the lowest empty state are means over any states that are degenerate with them. Those within 0.3 eV can differ, since a flatter band nearby can outweigh that state.", "The rest of the states lies in shells that aren't named, such as most elements' outer s, or in no orbital, as between the atoms. Most metals' empty p shells aren't projected on, so their neighbours' counts and shares take in part of that weight.", "These states are calculated without spin–orbit coupling, which would split Os 5d.", "The remaining notes are on the crystal's structure and ground state.", "The gap in r²SCAN is typically 20 to 30% too narrow, by our tests.", "With spin–orbit coupling a gap in r²SCAN is usually too narrow, so it needn't be nearer the real one than the gap without."], "values": {"filled_shells": {"Os 5d": {"electrons_per_atom": 7.3, "centre_eV": -2.19, "lower_mark_eV": -5.0, "upper_mark_eV": -0.6}, "Si 3p": {"electrons_per_atom": 2.5, "centre_eV": null, "lower_mark_eV": null, "upper_mark_eV": -1.2}, "As 4s": {"electrons_per_atom": 1.5, "centre_eV": -11.26, "lower_mark_eV": -13.4, "upper_mark_eV": -5.2}, "As 4p": {"electrons_per_atom": 3.5, "centre_eV": -3.73, "lower_mark_eV": -7.9, "upper_mark_eV": -1.0}}, "shares_within_0.3_eV_of_the_valence_band_top_percent": {"Os 5d": 49, "As 4p": 34, "Si 3p": 12, "the rest": 4}, "shares_within_0.3_eV_of_the_conduction_band_bottom_percent": {"Si 3p": 29, "Os 5d": 22, "As 4p": 14, "As 4s": 13, "the rest": 23}, "shares_of_the_highest_filled_state_percent": {"Os 5d": 55, "As 4p": 33, "Si 3p": 7, "the rest": 4}, "shares_of_the_lowest_empty_state_percent": {"Si 3p": 27, "Os 5d": 26, "As 4s": 12, "As 4p": 11, "the rest": 25}}, "structure": {"cell": {"a": 5.151, "b": 5.87, "c": 6.417, "alpha": 85.43, "beta": 68.35, "gamma": 70.55}, "sites": [["Os", "1a", 0, 0, 0], ["Si", "1a", 0.2392, 0.3604, 0.4368], ["Si", "1a", 0.3508, 0.6162, 0.8889], ["Si", "1a", 0.6836, 0.7941, 0.2245], ["Si", "1a", 0.8517, 0.9835, 0.7005], ["As", "1a", 0.1651, 0.0277, 0.3237], ["As", "1a", 0.3441, 0.2405, 0.7655], ["As", "1a", 0.6269, 0.4272, 0.1253], ["As", "1a", 0.7666, 0.6578, 0.5692]], "relaxed_in": "r²SCAN", "starting_structure": "a calculated one from the Alexandria database"}, "ground_state": {"method": "r²SCAN", "program": "our DFT code", "energy_above_hull_meV_per_atom": 36, "magnetic_order": "none"}, "notes_on_the_results": {"notes": ["Part of Si 3p lies far down, among the s bands, which pull its lower mark down to −11.2 eV, and can pull its centre too, which comes out at −4.20 eV, so neither is given as a value."]}, "run_times": {"this_property": ["Our DFT code, r²SCAN single point with density of states (9 atoms, 150 k-points, 1,200-point k-mesh for the density of states): 1.7 min on 16 vCPUs (Intel Xeon)."]}}